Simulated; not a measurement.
{"series": "Permittivity and gap: perovskite AZrO₃ with 1 C for Zr in 8 formula units, stress-free", "what_changes": "A", "about": "These values are gathered from the members' own records, and the series may have further members that aren't given here. A pair of members is compared in the methods that have both. The methods disagree on it if two put it in opposite orders, each by more than any stated margin, and it's otherwise too close to tell if one is within that margin. Signs are counted likewise. A percentage is null where the mean size is within the margin. Agreement between methods doesn't show that they're right.", "quantities": [{"quantity": "1000 over the mean static permittivity", "methods_and_checks": ["DFT in VASP at 0 K, in small ordered cells, from structures that the learned potential PET-MAD proposed. Each functional has its own relaxations. A ferroelectric cell's permittivity is that of one frozen domain. So a dopant or strain that makes it more polar can lower it here, and yet raise it at room temperature, by bringing the Curie point nearer. No such permittivity has a check against measurements. Of the checks against measurements that bear on such cells, r²SCAN+rVV10 passed 2 and missed 1, as the members' records say. It missed the check of changes with doping and alloying. A doped cell is one arrangement in one shape of cell, either of which can decide the sign of a change."], "members": [{"member": "Ba", "note": "By formal charges, its ions' shifts give a polarisation in µC/cm² of 25.6 in r²SCAN+rVV10, 26 in PBEsol and 25.9 in the LDA. Its own record lists a doubt.", "r²SCAN+rVV10": 17.5, "PBEsol": 24.0, "LDA": 27.1}, {"member": "Sr", "note": "By formal charges, its ions' shifts give a polarisation in µC/cm² of 24 in r²SCAN+rVV10, 23.5 in PBEsol and 23.5 in the LDA.", "r²SCAN+rVV10": 37.0, "PBEsol": 34.4, "LDA": 38.3}], "agreement": {"margin": 0.5, "all methods": {"on_each_member's_sign": {"agree": 2, "disagree": 0}, "on_each_pair's_order": {"agree": 1, "disagree": 0}}, "PBEsol against r²SCAN+rVV10": {"on_each_member's_sign": {"agree": 2, "disagree": 0}, "on_each_pair's_order": {"agree": 1, "disagree": 0}, "mean_difference": 1.95, "mean_absolute_difference_as_percent_of_the_mean_size": 16.7, "mean_absolute_difference_in_changes_between_members_as_percent_of_their_mean_size": 46.7}, "LDA against r²SCAN+rVV10": {"on_each_member's_sign": {"agree": 2, "disagree": 0}, "on_each_pair's_order": {"agree": 1, "disagree": 0}, "mean_difference": 5.45, "mean_absolute_difference_as_percent_of_the_mean_size": 20.0, "mean_absolute_difference_in_changes_between_members_as_percent_of_their_mean_size": 42.6}}}, {"quantity": "the permittivity between fields of ±1 MV/cm along the most polarisable axis", "methods_and_checks": ["DFT in VASP at 0 K, in small ordered cells, from structures that the learned potential PET-MAD proposed. Each functional has its own relaxations. For such cells it has no check against measurements. A doped cell is one arrangement in one shape of cell, either of which can decide the sign of a change."], "members": [{"member": "Ba", "note": "Its own record lists a doubt.", "r²SCAN+rVV10": 45.4, "PBEsol": 44.0, "LDA": 38.3}, {"member": "Sr", "r²SCAN+rVV10": 27.9, "PBEsol": 29.9, "LDA": 27.1}], "agreement": {"margin": 1.1, "all methods": {"on_each_member's_sign": {"agree": 2, "disagree": 0}, "on_each_pair's_order": {"agree": 1, "disagree": 0}}, "PBEsol against r²SCAN+rVV10": {"on_each_member's_sign": {"agree": 2, "disagree": 0}, "on_each_pair's_order": {"agree": 1, "disagree": 0}, "mean_difference": 0.3, "mean_absolute_difference_as_percent_of_the_mean_size": 4.6, "mean_absolute_difference_in_changes_between_members_as_percent_of_their_mean_size": 19.4}, "LDA against r²SCAN+rVV10": {"on_each_member's_sign": {"agree": 2, "disagree": 0}, "on_each_pair's_order": {"agree": 1, "disagree": 0}, "mean_difference": -3.95, "mean_absolute_difference_as_percent_of_the_mean_size": 10.8, "mean_absolute_difference_in_changes_between_members_as_percent_of_their_mean_size": 36.0}}}, {"quantity": "the gap, in eV", "methods_and_checks": ["DFT in VASP at 0 K, in small ordered cells, from structures that the learned potential PET-MAD proposed. Each functional has its own relaxations, but for the hybrids and any G₀W₀, which are on the r²SCAN+rVV10 structures. Of the checks against measurements that bear on such cells, HSE06 passed 1 and missed none, as the members' records say. A doped cell is one arrangement in one shape of cell, either of which can decide the sign of a change."], "members": [{"member": "Ba", "note": "Its own record lists a doubt.", "r²SCAN+rVV10": 3.9, "PBEsol": 3.4, "LDA": 3.43, "HSE06": 4.92, "dielectric-dependent hybrid": 5.36}, {"member": "Sr", "r²SCAN+rVV10": 4.41, "PBEsol": 3.85, "LDA": 3.88, "HSE06": 5.48, "dielectric-dependent hybrid": 6.05}], "agreement": {"margin": 0.02, "all methods": {"on_each_member's_sign": {"agree": 2, "disagree": 0}, "on_each_pair's_order": {"agree": 1, "disagree": 0}}, "PBEsol against r²SCAN+rVV10": {"on_each_member's_sign": {"agree": 2, "disagree": 0}, "on_each_pair's_order": {"agree": 1, "disagree": 0}, "mean_difference": -0.53, "mean_absolute_difference_as_percent_of_the_mean_size": 12.8, "mean_absolute_difference_in_changes_between_members_as_percent_of_their_mean_size": 11.8}, "LDA against r²SCAN+rVV10": {"on_each_member's_sign": {"agree": 2, "disagree": 0}, "on_each_pair's_order": {"agree": 1, "disagree": 0}, "mean_difference": -0.5, "mean_absolute_difference_as_percent_of_the_mean_size": 12.0, "mean_absolute_difference_in_changes_between_members_as_percent_of_their_mean_size": 11.8}, "HSE06 against r²SCAN+rVV10": {"on_each_member's_sign": {"agree": 2, "disagree": 0}, "on_each_pair's_order": {"agree": 1, "disagree": 0}, "mean_difference": 1.05, "mean_absolute_difference_as_percent_of_the_mean_size": 25.2, "mean_absolute_difference_in_changes_between_members_as_percent_of_their_mean_size": 9.8}, "dielectric-dependent hybrid against r²SCAN+rVV10": {"on_each_member's_sign": {"agree": 2, "disagree": 0}, "on_each_pair's_order": {"agree": 1, "disagree": 0}, "mean_difference": 1.55, "mean_absolute_difference_as_percent_of_the_mean_size": 37.3, "mean_absolute_difference_in_changes_between_members_as_percent_of_their_mean_size": 35.3}}}]}